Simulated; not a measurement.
{"formula": "Fr2Pb2Ge2O7", "space_group": "P-3m1", "property": "electric field gradients and quadrupole couplings", "method": {"name": "r²SCAN", "program": "dft", "known_error": "In our tests on 74 crystals, 83 quadrupole couplings of various elements lay typically 10% from the measured ones, and within 25% four times in five, though small ones can be far off."}, "notes": ["The gradients are for atoms at rest. Vzz is the tensor's principal value of largest size. A coupling is the size of eQVzz/h, for the isotope's tabulated quadrupole moment Q (Stone, IAEA, INDC(NDS)-0833, 2021). A site's number counts its element's sites in the structure's order.", "Spin–orbit coupling is left out, which can move the gradients at and beside Pb. In our tests it moved some heavy elements' by next to nothing, and Bi's in Bi₂Se₃ by over half.", "We haven't compared a gradient at Fr and Pb with measurement, so the known error doesn't cover it.", "The remaining notes are on the crystal's structure and ground state.", "Nearly all the compounds of Fr from which the hull is built are copies of like elements' compounds, so a missing competing phase is likelier than usual.", "The gap in r²SCAN is typically 20 to 30% too narrow, by our tests."], "structure": {"cell": {"a": 5.959, "c": 8.832}, "sites": [["Fr", "2d", "1/3", "2/3", 0.4032], ["Pb", "2d", "1/3", "2/3", 0.8852], ["Ge", "2c", 0, 0, 0.2007], ["O", "1a", 0, 0, 0], ["O", "6i", 0.1609, 0.8391, 0.7364]], "relaxed_in": "r²SCAN", "starting_structure": "a guess, made by putting other elements into another crystal's structure, with its cell estimated from like compounds, by learned potentials and a fit to DFT's volumes"}, "values": {"sites": {"Fr": {"Vzz_1e21_V_per_m2": 10.9, "asymmetry": 0.0}, "Pb": {"Vzz_1e21_V_per_m2": -29.8, "asymmetry": 0.0}, "Ge": {"Vzz_1e21_V_per_m2": 8.07, "asymmetry": 0.0, "isotope": "73Ge", "quadrupole_coupling_size_MHz": 38.2, "highest_NQR_line_MHz": 6.37}, "O1": {"Vzz_1e21_V_per_m2": 13.4, "asymmetry": 0.0, "Vzz_axis": "along c (towards a neighbouring Ge)", "isotope": "17O", "quadrupole_coupling_size_MHz": 8.28, "highest_NQR_line_MHz": 2.48}, "O2": {"Vzz_1e21_V_per_m2": 9.47, "asymmetry": 0.52, "Vzz_axis": "at right angles to c", "isotope": "17O", "quadrupole_coupling_size_MHz": 5.86, "highest_NQR_line_MHz": 1.68}}}, "ground_state": {"method": "r²SCAN", "program": "dft", "energy_above_hull_meV_per_atom": 0, "magnetic_order": "none"}, "notes_on_the_results": {"notes": ["By Löwdin's projections, O1's p orbital along the axis of Vzz holds 1.50 electrons, and the two across it 1.83 each on average; O2's p orbital along the axis of Vzz holds 1.52 electrons, and the two across it 1.79 each on average. These counts move charge from anions to cations, so they compare only between sites with like neighbours, and to about 0.03 electron. In our tests such counts followed large changes of a gradient, but not always those of about 10%."]}, "run_times": {"this_property": ["r²SCAN single point with electric field gradients (13 atoms, 240 k-points): 32 s on 4 vCPUs (Intel Xeon).", "r²SCAN single point (13 atoms, 240 k-points): 66 s on 4 vCPUs (Intel Xeon).", "Together these used 6.5 vCPU-minutes."]}}